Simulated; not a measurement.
{"material": "amorphous SiO₂/largely crystalline HfO₂ with an oxide layer of 50% Ta and 50% W, at 3.6×10¹⁴ cations/cm²", "family": "thinner and thicker dipole layers between amorphous silica and largely crystalline hafnia", "design": {"dopant": "W", "codopant": "Ta", "share": 50, "cations": 4}, "added_cations_1e14_per_cm2": {"Ta": 1.81, "W": 1.81}, "method": "Learned potentials made this structure. NEP89 quenched the two films, and PET-MAD relaxed them, and then, with every mass set to 25 u, melted the middle of the stack at 5000 K, held it at 3200 K for 4.5 ps, cooled it to 1400 K in 9 ps and then to 100 K, and relaxed it. r²SCAN at 500 eV (PAW, Γ point, dipole correction) then relaxed it for up to 12 steps, towards 0.12 eV/Å. Atoms tagged 0 stayed where the potentials put them, and those tagged 2 moved as one body. The undoped stacks' and crystalline oxides' values were calculated beforehand in the DFT code, with the same PAW files. A threshold shift is the vacuum step of a blank, which is the same stack with a layer of HfO₂, less this stack's. The blank's layer has as many cations as this one. What HSE06 adds to the blank is taken from a blank with eight. No cell was tested for whether bonds still join the silica to the hafnia.", "check_against_measurements": "At this dose the method failed its check. With La, Al and Y, mean shifts from the blank were 0.165 V off, where predicting no shift gives 0.166, though the three came out in the measured order. From the stack with no layer, which wasn't the check's zero, they were 0.05 V off. The measured values were interpolated or scaled from other doses, and the other elements and quantities are unchecked at this one. Measured with Ta alone, in other stacks: about +0.1 V from a cap of unknown dose (Sato et al., VLSI Symposium 2008). No measured shift was compared for W.", "limits": "There is no silicon channel, gate metal or fixed charge, and the layer was put at the interface by hand. The potentials have no explicit long-range electrostatics. PET-MAD's energies favour large dipoles more than r²SCAN's do, so it probably exaggerates differences between layers. The slab's free faces can set its gap. The melt's height is fixed by an assumed volume for each oxide, which the added thickness mostly repeats.", "note": "This is one small glass. Its step scatters from glass to glass by 0.6 to 1.2 V, depending on the layer, so only the mean of many is a prediction. A state's shares are as the DFT code divides it among the atoms, and another division would give other shares.", "zero_of_the_shifts": "The blank only adds HfO₂ to HfO₂, which should shift nothing, yet its vacuum step lies 0.21 ± 0.05 V from that of the stack with no layer, for an unknown cause. So the zero of these shifts is unsure by about that much, and those from the blank were mostly more negative than the measured ones. This layer's mean shift is negative from the blank and positive from the stack with no layer, so the calculation doesn't show which way it moves a threshold.", "threshold_shift_of_all_cells_V": {"mean": -0.165, "standard_error": 0.078, "cells": 126, "mean_from_the_stack_with_no_layer": 0.047}, "r2SCAN": {"vacuum_step_hafnia_less_silica_eV": -1.483, "slab_gap_eV": 3.091, "highest_filled_state_shares": {"Si": 0.01, "O": 0.95, "Hf": 0.05, "Ta": 0.0, "W": 0.0}, "lowest_empty_state_shares": {"Si": 0.01, "O": 0.4, "Hf": 0.04, "Ta": 0.0, "W": 0.55}, "threshold_shift_V": 0.322, "largest_force_left_eV_per_angstrom": 0.116, "dopants": {"Ta": {"effective_coordination_number": 4.62, "oxygen_bond_angstrom": 1.908, "share_of_its_oxygens_on_Si": 0.25, "share_of_its_oxygens_on_Hf": 0.62}, "W": {"effective_coordination_number": 4.18, "oxygen_bond_angstrom": 1.8, "share_of_its_oxygens_on_Si": 0.11, "share_of_its_oxygens_on_Hf": 0.78}}, "Si_O_Si_bridges": 44, "oxygens_on_one_Si": 8, "O_O_bonds": 0}, "structure_from_the_learned_potentials": {"cell_angstrom": [10.5, 10.5, 29.0], "elements": "Si Si O O Si O O Si O Si Si Si O O O O Si Si O O O O Si O O O O O Si O Si O O O O O Si O Si O Si O O O O O O O O O Si O Si Si Si Si O Si O O O O O Si Si O O O O O O Si O Hf O Hf O O O O O O O O O Hf O Hf Hf O O O O O O Hf Hf O Hf Hf O O O O O O Hf Hf O Hf Hf Hf O O Hf O Hf O O Hf O Hf O O Hf Hf O Hf O O O O O O Hf O O O O Hf O Hf O O O Ta W O O O O O O O O Ta O W O", "tags": "011000010001101000101101010110100101011010111000000101110001111011010101222121111121211212211212111121122221112122212222222212112221112211221111111111111111111", "positions_angstrom": [[4.136, 7.156, 6.576], [6.696, 8.891, 12.205], [7.542, 2.522, 11.358], [8.192, 3.64, 8.894], [0.783, 10.255, 6.228], [3.46, 0.611, 9.26], [5.888, 6.121, 8.794], [2.541, 5.709, 13.47], [10.328, 5.417, 8.172], [1.398, 2.364, 6.721], [1.23, 7.497, 6.147], [4.334, 0.052, 12.767], [7.164, 7.696, 11.128], [1.045, 3.868, 6.297], [2.825, 5.082, 10.668], [9.166, 0.664, 9.093], [3.33, 0.616, 7.652], [4.938, 7.411, 9.191], [5.102, 9.202, 12.248], [4.761, 0.127, 7.113], [5.464, 3.289, 13.949], [6.714, 5.468, 13.223], [5.347, 4.935, 7.772], [3.127, 2.632, 10.679], [4.253, 4.158, 8.681], [5.421, 9.066, 18.175], [7.31, 9.97, 7.329], [1.315, 6.996, 10.12], [8.514, 6.733, 10.932], [4.71, 5.647, 6.456], [8.457, 3.55, 10.467], [0.608, 2.029, 8.102], [0.932, 1.259, 5.592], [1.062, 0.901, 10.389], [3.703, 7.352, 8.134], [5.185, 4.175, 11.342], [5.804, 9.42, 7.397], [5.337, 1.247, 12.216], [5.427, 4.56, 12.931], [8.168, 1.87, 6.947], [10.419, 1.628, 9.524], [9.794, 10.191, 6.824], [7.326, 1.54, 13.861], [7.471, 10.308, 11.847], [9.302, 6.891, 12.337], [0.265, 6.257, 5.703], [1.03, 7.616, 7.776], [5.348, 8.243, 6.329], [2.071, 10.156, 7.246], [5.714, 8.797, 8.901], [7.937, 3.423, 7.32], [9.948, 2.867, 10.487], [8.584, 0.428, 7.571], [2.659, 1.092, 10.568], [3.927, 3.973, 10.302], [2.659, 6.659, 10.902], [6.418, 3.913, 7.144], [10.377, 4.962, 6.61], [2.784, 7.264, 5.719], [4.1, 7.338, 10.578], [9.527, 2.8, 14.609], [1.898, 1.734, 14.891], [7.176, 3.342, 15.997], [0.256, 6.779, 8.941], [6.959, 1.299, 12.277], [8.293, 5.1, 10.893], [2.973, 2.084, 7.023], [9.34, 7.239, 9.626], [0.846, 8.879, 5.376], [2.259, 6.91, 12.457], [8.918, 4.305, 6.366], [6.378, 2.348, 14.902], [3.595, 0.33, 23.56], [10.215, 7.327, 22.096], [6.081, 2.078, 21.796], [9.046, 9.056, 19.546], [6.079, 5.577, 21.803], [3.279, 10.117, 17.318], [7.466, 10.323, 16.448], [2.01, 5.554, 17.715], [2.276, 7.688, 19.352], [10.016, 7.249, 19.974], [0.83, 9.076, 21.804], [4.518, 7.088, 16.411], [0.827, 5.578, 21.809], [8.123, 6.727, 13.867], [5.528, 1.414, 15.915], [2.302, 2.078, 23.188], [6.004, 0.487, 18.089], [8.844, 3.826, 23.564], [8.804, 2.083, 21.6], [2.287, 6.17, 15.016], [10.01, 0.34, 19.965], [3.557, 2.085, 21.604], [7.672, 0.042, 19.162], [10.215, 3.827, 22.093], [3.142, 2.043, 19.519], [2.099, 3.983, 19.785], [0.79, 3.798, 18.256], [8.785, 1.873, 19.425], [6.08, 9.076, 21.801], [8.909, 5.442, 15.182], [9.79, 3.801, 19.912], [3.556, 9.075, 21.607], [3.593, 3.827, 23.562], [8.802, 5.576, 21.608], [2.301, 5.576, 23.193], [3.421, 9.338, 19.296], [4.443, 2.008, 17.898], [5.897, 7.145, 18.264], [2.301, 9.076, 23.191], [3.467, 1.047, 16.083], [8.844, 0.33, 23.554], [8.842, 7.327, 23.566], [7.55, 9.076, 23.189], [4.438, 5.554, 18.246], [10.218, 0.328, 22.087], [6.402, 3.826, 23.614], [3.552, 5.576, 21.606], [7.552, 2.078, 23.184], [3.592, 7.326, 23.561], [4.968, 0.328, 22.09], [6.405, 0.329, 23.614], [1.152, 3.826, 23.62], [3.025, 5.936, 19.659], [7.55, 5.576, 23.191], [1.574, 4.393, 13.28], [5.572, 3.745, 18.178], [1.155, 0.328, 23.614], [1.152, 7.329, 23.624], [6.402, 7.328, 23.616], [6.967, 2.367, 18.662], [4.84, 0.441, 19.874], [2.254, 0.316, 19.789], [4.964, 3.827, 22.089], [8.804, 9.073, 21.606], [7.607, 7.55, 19.304], [4.749, 7.264, 19.982], [0.83, 2.079, 21.801], [4.965, 7.325, 22.09], [6.969, 5.21, 18.519], [8.727, 5.75, 19.458], [9.573, 5.138, 17.718], [4.766, 3.653, 19.949], [9.575, 2.547, 17.652], [8.995, 3.933, 16.216], [8.37, 8.803, 16.265], [3.951, 0.121, 14.322], [4.091, 5.343, 13.405], [0.693, 4.04, 16.086], [1.954, 2.296, 17.791], [4.17, 4.194, 16.201], [7.268, 7.423, 16.531], [7.029, 8.372, 13.694], [2.987, 0.238, 11.879], [0.84, 3.142, 14.507], [9.581, 8.864, 17.579], [3.369, 5.748, 16.464], [9.31, 8.361, 14.841]]}, "structure_after_r2SCAN": {"cell_angstrom": [10.5, 10.5, 29.0], "elements": "Si Si O O Si O O Si O Si Si Si O O O O Si Si O O O O Si O O O O O Si O Si O O O O O Si O Si O Si O O O O O O O O O Si O Si Si Si Si O Si O O O O O Si Si O O O O O O Si O Hf O Hf O O O O O O O O O Hf O Hf Hf O O O O O O Hf Hf O Hf Hf O O O O O O Hf Hf O Hf Hf Hf O O Hf O Hf O O Hf O Hf O O Hf Hf O Hf O O O O O O Hf O O O O Hf O Hf O O O Ta W O O O O O O O O Ta O W O", "tags": "011000010001101000101101010110100101011010111000000101110001111011010101222121111121211212211212111121122221112122212222222212112221112211221111111111111111111", "positions_angstrom": [[4.136, 7.156, 6.576], [6.836, 8.902, 12.192], [7.628, 2.533, 11.304], [8.192, 3.64, 8.894], [0.783, 10.255, 6.228], [3.46, 0.611, 9.26], [5.888, 6.121, 8.794], [2.848, 5.768, 13.494], [10.328, 5.417, 8.172], [1.398, 2.364, 6.721], [1.23, 7.497, 6.147], [4.494, 0.059, 12.781], [7.245, 7.694, 11.123], [1.045, 3.868, 6.297], [2.933, 5.075, 10.729], [9.166, 0.664, 9.093], [3.33, 0.616, 7.652], [4.938, 7.411, 9.191], [5.244, 9.207, 12.24], [4.761, 0.127, 7.113], [5.831, 3.362, 13.895], [7.0, 5.529, 13.169], [5.347, 4.935, 7.772], [3.232, 2.628, 10.722], [4.253, 4.158, 8.681], [6.02, 9.084, 18.13], [7.31, 9.97, 7.329], [1.333, 6.91, 10.125], [8.593, 6.747, 10.948], [4.71, 5.647, 6.456], [8.543, 3.568, 10.442], [0.608, 2.029, 8.102], [0.932, 1.259, 5.592], [1.118, 0.906, 10.41], [3.703, 7.352, 8.134], [5.332, 4.2, 11.313], [5.804, 9.42, 7.397], [5.512, 1.256, 12.276], [5.7, 4.623, 12.875], [8.168, 1.87, 6.947], [10.455, 1.6, 9.525], [9.794, 10.191, 6.824], [7.67, 1.605, 13.774], [7.614, 10.309, 11.808], [9.418, 6.922, 12.332], [0.265, 6.257, 5.703], [1.03, 7.616, 7.776], [5.348, 8.243, 6.329], [2.071, 10.156, 7.246], [5.714, 8.797, 8.901], [7.937, 3.423, 7.32], [10.024, 2.877, 10.45], [8.584, 0.428, 7.571], [2.726, 1.099, 10.596], [4.022, 3.973, 10.326], [2.691, 6.646, 10.913], [6.418, 3.913, 7.144], [10.377, 4.962, 6.61], [2.784, 7.264, 5.719], [4.109, 7.368, 10.575], [9.872, 2.875, 14.651], [2.235, 1.712, 14.973], [7.579, 3.356, 15.984], [0.256, 6.779, 8.941], [7.134, 1.304, 12.251], [8.427, 5.115, 10.876], [2.973, 2.084, 7.023], [9.37, 7.284, 9.623], [0.846, 8.879, 5.376], [2.379, 6.913, 12.485], [8.918, 4.305, 6.366], [6.757, 2.417, 14.843], [4.253, 0.354, 23.496], [10.873, 7.352, 22.033], [6.739, 2.102, 21.732], [9.668, 9.084, 19.458], [6.737, 5.601, 21.74], [3.853, 10.15, 17.352], [8.007, 10.468, 16.388], [2.621, 5.54, 17.682], [2.955, 7.645, 19.336], [10.635, 7.286, 19.902], [1.488, 9.1, 21.74], [5.086, 7.108, 16.302], [1.485, 5.602, 21.746], [8.33, 6.796, 13.924], [5.922, 1.423, 15.796], [2.96, 2.103, 23.124], [6.576, 0.515, 18.029], [9.501, 3.851, 23.501], [9.462, 2.107, 21.537], [2.675, 6.251, 15.041], [10.619, 0.366, 19.891], [4.215, 2.109, 21.54], [8.275, 0.05, 19.078], [10.872, 3.852, 22.03], [3.745, 2.053, 19.483], [2.708, 3.959, 19.72], [1.375, 3.812, 18.182], [9.371, 1.888, 19.381], [6.738, 9.101, 21.737], [9.256, 5.517, 15.211], [10.418, 3.82, 19.858], [4.213, 9.1, 21.544], [4.251, 3.851, 23.499], [9.459, 5.601, 21.544], [2.959, 5.6, 23.129], [4.032, 9.34, 19.276], [5.035, 2.068, 17.865], [6.508, 7.173, 18.152], [2.959, 9.1, 23.128], [3.878, 1.09, 16.119], [9.502, 0.354, 23.491], [9.5, 7.352, 23.503], [8.208, 9.1, 23.125], [5.072, 5.567, 18.103], [10.876, 0.352, 22.024], [7.06, 3.85, 23.55], [4.21, 5.601, 21.543], [8.21, 2.103, 23.121], [4.25, 7.351, 23.498], [5.626, 0.352, 22.026], [7.062, 0.354, 23.55], [1.81, 3.85, 23.556], [3.714, 5.88, 19.587], [8.208, 5.6, 23.128], [1.991, 4.386, 13.328], [6.194, 3.769, 18.104], [1.813, 0.353, 23.551], [1.81, 7.354, 23.56], [7.06, 7.352, 23.553], [7.536, 2.376, 18.668], [5.454, 0.464, 19.826], [2.872, 0.332, 19.79], [5.622, 3.851, 22.025], [9.462, 9.098, 21.542], [8.24, 7.569, 19.168], [5.438, 7.231, 19.913], [1.488, 2.104, 21.737], [5.623, 7.35, 22.027], [7.642, 5.218, 18.332], [9.359, 5.787, 19.387], [10.231, 5.197, 17.686], [5.392, 3.756, 19.892], [10.1, 2.596, 17.614], [9.432, 4.005, 16.222], [8.914, 8.951, 16.17], [4.176, 0.105, 14.343], [4.419, 5.48, 13.379], [1.146, 4.062, 16.021], [2.54, 2.284, 17.704], [4.625, 4.216, 16.054], [7.812, 7.549, 16.385], [7.231, 8.413, 13.677], [3.13, 0.266, 11.903], [1.217, 3.099, 14.479], [10.165, 8.944, 17.458], [3.905, 5.787, 16.361], [9.694, 8.579, 14.653]]}, "run_times": ["melt and quench of 2 cells with the learned potential PET-MAD, 64 runs (159 atoms): 2,509 to 5,052 s each on 4 vCPUs (AMD EPYC, Intel Xeon).", "r²SCAN relaxation, 128 runs (159 atoms): 104 to 680 s each on 16 vCPUs (AMD EPYC, Intel Xeon).", "HSE06 single point, 4 runs (159 atoms): 399 to 726 s each on 16 vCPUs (AMD EPYC)."]}